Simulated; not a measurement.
{"property": "adsorption energy", "adsorbate": "HF", "adsorbate_name": "hydrogen fluoride", "adsorbate_formula": "HF", "surface": "Cu(100), with half a layer of Cl in fourfold hollows (c(2×2))", "series": ["Adsorption of the hydrides of C, N, O and F on Cu(100), with half a layer of Cl in fourfold hollows (c(2×2)), changing the element", "Adsorption of the hydrogen halides on Cu(100), with half a layer of Cl in fourfold hollows (c(2×2)), changing the halogen"], "definition": "The energy of the slab with one adsorbate, less those of the relaxed clean slab and the free adsorbate, so that a negative one means binding. It has no zero-point, thermal or spin–orbit term.", "method": "Plane-wave PAW DFT, with a dipole correction and Gaussian smearing of 0.2 eV, extrapolated to none. r²SCAN+rVV10 relaxed the slabs at a cutoff of 570 eV with a shifted 2×2 mesh, and their energies are single points with a shifted 4×4 mesh. rev-vdW-DF2 and vdW-DF2 each relaxed the lowest structure and its references again, with no search of its own (so a looser form may be lower in it) and with the slab scaled to its own lattice, at 510 eV (570 for vdW-DF2). The free adsorbate is in a box, at Γ with 0.01 eV of smearing. The DFT code's cutoffs are the middle of a smooth edge, and its single points have its search for lower electronic states. The slab's runs have no spin.", "slab": "The slab was cut from the bulk crystal, with 4 atomic layers. The lowest 2 are held at the bulk's places. Its cell has 64 Cu and 8 Cl, and one adsorbate on one side, which is 0.99 per nm².", "search": "The learned potential PET-MAD with D3 and another learned potential proposed poses from 208 starts and 24 further moves. DFT took a few steps in 10 trials, and went on to relax 4. The search was for the whole molecule, and didn't look for its reactions, whose products may lie much lower. Starts were put in contact, so a barrier may lie between the gas and a structure here.", "known_errors": "This sort of face wasn't checked against measurements. On others r²SCAN+rVV10 mostly bound small adsorbates too strongly, with mean errors of 23% for atoms, radicals and CO on bare metals, 31% for other molecules there and 41% on bare conducting compounds. Against the RPA on its own structures, on Cu, Ru, Mo and TiN, r²SCAN+rVV10 bound molecules more strongly by 0.42 eV on average (44%, in 38 cases), and atoms and radicals by 0.45 eV (12%, in 17). rev-vdW-DF2 did so by 21% and 13%. In 70 random cases, two searches that were at least as thorough as this one differed by over 0.05 eV in five (by up to 1.2 eV, or about 50%), and in a sixth only one of them found a minimum with the molecule whole. So a lower structure is missed in a few per cent or more. In 25 cases, 1.3 to 2 times the area moved the energy by 0.02 eV on average (1%), and 0.19 at most. On ten metallic faces two more held layers moved CO's and O's energies by 0.06 eV on average (2%), and by 0.13 at most.", "doubts": ["Some of these results are doubtful; see the notes after them."], "adsorption_energy_eV": {"r²SCAN+rVV10": -0.17, "rev-vdW-DF2": -0.14, "vdW-DF2": -0.18}, "agreement": "The 3 functionals agree on the sign. They span 0.04 eV, or 24% of r²SCAN+rVV10's value.", "in_r²SCAN+rVV10": {"geometry": {"about": "A bond here is a distance within 0.4 Å of the sum of two covalent radii, or 0.3 Å with H.", "binding": "No atom of it is within bonding distance of the surface. It donates 1 hydrogen bond.", "hydrogen_bonds_ang": [{"adsorbate F–H···Cl": 2.31}], "height_of_its_lowest_F_over_the_outermost_Cl_ang": 2.1, "its_most_changed_bonds_free_and_adsorbed_ang": {"F–H": [[0.921, 0.928]]}, "largest_move_in_the_slab_but_for_H_ang": {"Cl": 0.05}, "shortest_distance_to_its_periodic_images_ang": 9.26}, "parts_of_the_energy_eV": {"straining_the_slab": 0.01, "straining_the_adsorbate": 0.0, "joining_the_two_in_those_shapes": -0.18}, "rVV10's_term_within_the_whole_eV": -0.07, "bader_charges_e": {"net_on_the_adsorbate's_atoms": -0.03, "at_its_closest_bonds_before_and_after": {"adsorbate H": [0.72, 0.71], "surface Cl (which had bonds to 4 Cu)": [-0.54, -0.57]}}, "dipole_of_the_free_adsorbate_debye": 1.79, "work_function_clean_and_covered_eV": [5.36, 5.7], "vibrations": {"about": "Harmonic and unscaled. The slab is fixed. Modes against the surface are rough, and those under 100 cm⁻¹ aren't listed.", "free_per_cm": [4092], "adsorbed_per_cm": [3920, 302, 269], "change_of_zero_point_energy_on_adsorption_eV": 0.04}, "structure": {"about": "In Å, from the slab's nearest atom, with z along the outward normal.", "cell_ang": [[10.07, 0.0, 0.0], [0.0, 10.07, 0.0], [0.0, 0.0, 24.0]], "adsorbate": ["F 0.00 2.47 2.05", "H 0.00 1.66 1.61"], "nearest_atoms_of_the_slab": ["Cl 0.00 0.00 0.00", "Cl 2.53 2.51 -0.06", "Cl -2.53 2.51 -0.06", "Cl 0.00 5.03 -0.06", "Cu 1.26 1.25 -1.70", "Cu -1.26 1.24 -1.70", "Cu 1.26 3.76 -1.70", "Cu -1.26 3.76 -1.70", "Cu 1.26 -1.27 -1.71", "Cu -1.26 -1.27 -1.71"]}}, "as_the_other_functionals_relaxed_it": {"rev-vdW-DF2": {"lattice_longer_by_percent": 1.3, "distance_from_its_F_to_Cl_ang": 3.44}, "vdW-DF2": {"lattice_longer_by_percent": 5.4, "distance_from_its_F_to_Cl_ang": 3.31}}, "orbital_levels_from_the_vacuum_eV": {"about": "An empty level within 1.2 eV of the vacuum is left out.", "r²SCAN+rVV10": {"free_adsorbate": {"highest_filled": -10.07}}}, "notes_on_the_results": {"doubts": ["In vdW-DF2 an atom of the slab far from the adsorbate moved by 0.5 Å, so that value may depend on the size of the cell, and compare two forms of the slab."]}, "runs_below": "They are those on the slab with its adsorbate, and any that ran out of memory. The references' had like inputs, and are left out with their warnings. The first steps were stopped after six on purpose, which the DFT code can call a failure.", "run_times": ["relaxations with a learned potential, and not DFT (74 atoms): 21 s on one shared H100.", "search for poses with the learned potential PET-MAD-S 1.6.0 and D3 (74 atoms): 489 s on 16 vCPUs (Intel Xeon).", "r²SCAN+rVV10 first steps from several poses in the DFT code, 3 runs (74 atoms): 554 to 1,218 s each on 8 vCPUs (AMD EPYC).", "r²SCAN+rVV10 relaxation, 3 runs (74 atoms): 203 to 424 s each on 8 vCPUs (AMD EPYC).", "r²SCAN+rVV10 forces at displaced structures, for vibrations, in the DFT code (74 atoms): 911 s on 8 vCPUs (Intel Xeon).", "r²SCAN+rVV10 single point (74 atoms): 384 s on 16 vCPUs (AMD EPYC).", "rev-vdW-DF2 relaxation (74 atoms): 168 s on 8 vCPUs (AMD EPYC).", "rev-vdW-DF2 single point (74 atoms): 74 s on 16 vCPUs (AMD EPYC).", "vdW-DF2 relaxation (74 atoms): 664 s on 8 vCPUs (AMD EPYC).", "vdW-DF2 single point (74 atoms): 120 s on 16 vCPUs (AMD EPYC)."]}